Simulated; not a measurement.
{"formula": "ZrCrAl5", "space_group": "P4/mmm", "property": "plasma frequency and Fermi velocity", "method": {"name": "r²SCAN", "program": "The DFT code and BoltzTraP2 26.3.1", "known_error": "In our tests on 28 metals, its plasma frequencies missed the measured ones by 13% in the median and were mostly too high, most of all in the magnets Fe and FeSn, at 1.7 and 2.6 times the measured."}, "notes": ["BoltzTraP2 interpolated the bands from 1008 irreducible k-points. The sums over the Fermi surface are at 300 K, without spin–orbit coupling. The plasma frequency is Drude's, unscreened. All electrons are taken to have one mean free path λ, which isn't calculated. Correlations that make electrons heavier are left out.", "These are the figures of the magnetic order that is given, and can change much with that order.", "The remaining notes are on the crystal's structure and ground state.", "r²SCAN puts the magnetic metals Cr, Fe and Co too low in energy beside many of their compounds, so one that has been made can seem unstable, most of all where that element is among its competing phases.", "r²SCAN can give a metal moments that are too large, or that the real one lacks, and can choose the wrong order."], "values": {"plasma_frequency_eV": 4.89, "rms_fermi_velocity_1e5_m_per_s": 6.65, "resistivity_times_mean_free_path_1e-16_ohm_m2": 14.4, "lowest_plasma_frequency_eV": 4.74, "highest_plasma_frequency_eV": 5.17, "resistivity_times_mean_free_path_along_best_axis_1e-16_ohm_m2": 12.5, "resistivity_times_mean_free_path_along_worst_axis_1e-16_ohm_m2": 15.5, "spin_polarisation_of_current_percent": -11}, "structure": {"cell": {"a": 4.192, "c": 6.852}, "sites": [["Zr", "1a", 0, 0, 0], ["Cr", "1b", 0, 0, 0.5], ["Al", "1c", 0.5, 0.5, 0], ["Al", "4i", 0, 0.5, 0.2956]], "relaxed_in": "r²SCAN", "starting_structure": "a guess, made by putting other elements into a known structure and scaling its cell"}, "ground_state": {"method": "r²SCAN", "program": "dft", "energy_above_hull_meV_per_atom": 122, "magnetic_order": "ferromagnetic"}, "notes_on_the_results": {"notes": ["The plasma frequency is 4.74 eV in the ab plane and 5.17 along c, with a root mean square of 4.89.", "The resistivity times λ is 15.5 × 10⁻¹⁶ Ω m² in the ab plane and 12.5 along c, with a harmonic mean of 14.4.", "The mean plasma frequency is 3.26 eV for the majority spin and 3.65 eV for the minority spin, which add in squares. In these sums the two spins have 0.14 and 0.21 states per eV and atom, with root-mean-square velocities of 7.00 and 6.41 × 10⁵ m/s. With one relaxation time, the current's spin polarisation is 11%, in favour of the minority spin."]}, "run_times": {"this_property": ["r²SCAN single point with band energies, 7 runs (7 atoms, 720 k-points, spin-polarised): from 7 s (bands at 168 k-points) to 16 s (bands at 1,008 k-points) on 16 vCPUs (AMD EPYC), summing to 78 s.", "BoltzTraP2, band interpolation and Boltzmann transport, 4 runs (7 atoms, 8 bands): from 11 s (405 irreducible k-points) to 18 s (1,008 irreducible k-points) on 4 vCPUs (AMD EPYC), summing to 56 s.", "Together these used 25 vCPU-minutes."]}}